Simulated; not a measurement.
{"series": "Al0.75Sc0.25N with n B on cation sites, in a cell of 48 formula units, stress-free", "what_changes": "the number n", "about": "These values are gathered from the members' own records, and the series may have further members that aren't given here. A pair of members is compared in the methods that have both. The methods disagree on it if two put it in opposite orders, each by more than any stated margin, and it's otherwise too close to tell if one is within that margin. Signs are counted likewise. A percentage is null where the mean size is within the margin. Agreement between methods doesn't show that they're right.", "quantities": [{"quantity": "the rock salt phase's energy over the wurtzite phase's, in meV per formula unit", "methods_and_checks": ["DFT, from structures that the learned potential PET-MAD proposed. Each semilocal functional has its own relaxations, and any other method is a single point on those of r²SCAN+rVV10. Rock salt's cations are always quasi-random. The nearest checks against measurements follow, for r²SCAN+rVV10. The dopant's share past which rock salt is lower than wurtzite, against where it first appears in films: 33% off on 4 values (mark 25%). This missed our marks. It's 49% against 35 to 40% in AlScN, 37% against 58% in ZnMgO, and 19% against 30% in AlCrN."], "members": [{"member": "n = 0 (Al36Sc12N48)", "r²SCAN+rVV10": 157.7, "r²SCAN": 202.4, "PBEsol": 74.5, "LDA": 53.4, "HSE06": 160.3}, {"member": "n = 1 (Al35Sc12BN48)", "r²SCAN+rVV10": 165.9, "r²SCAN": 207.9, "PBEsol": 87.9, "LDA": 68.6, "HSE06": 169.5}, {"member": "n = 2 (Al34Sc12B2N48)", "r²SCAN+rVV10": 165.1, "r²SCAN": 204.6, "PBEsol": 93.2, "LDA": 75.7, "HSE06": 169.0}, {"member": "n = 4 (Al32Sc12B4N48)", "r²SCAN+rVV10": 176.9, "r²SCAN": 215.9, "PBEsol": 105.3, "LDA": 86.7, "HSE06": 182.0}, {"member": "n = 6 (Al30Sc12B6N48)", "r²SCAN+rVV10": 159.3, "r²SCAN": 191.3, "PBEsol": 96.1, "LDA": 82.0, "HSE06": 161.5}], "agreement": {"margin": 2.0, "all methods": {"on_each_member's_sign": {"agree": 5, "disagree": 0}, "on_each_pair's_order": {"agree": 6, "disagree": 4}}, "r²SCAN against r²SCAN+rVV10": {"on_each_member's_sign": {"agree": 5, "disagree": 0}, "on_each_pair's_order": {"agree": 8, "disagree": 0, "too_close_to_tell": 2}, "mean_difference": 39.4, "mean_absolute_difference_as_percent_of_the_mean_size": 23.9, "mean_absolute_difference_in_changes_between_members_as_percent_of_their_mean_size": 63.1}, "PBEsol against r²SCAN+rVV10": {"on_each_member's_sign": {"agree": 5, "disagree": 0}, "on_each_pair's_order": {"agree": 6, "disagree": 2, "too_close_to_tell": 2}, "mean_difference": -73.6, "mean_absolute_difference_as_percent_of_the_mean_size": 44.6, "mean_absolute_difference_in_changes_between_members_as_percent_of_their_mean_size": 103.1}, "LDA against r²SCAN+rVV10": {"on_each_member's_sign": {"agree": 5, "disagree": 0}, "on_each_pair's_order": {"agree": 6, "disagree": 2, "too_close_to_tell": 2}, "mean_difference": -91.7, "mean_absolute_difference_as_percent_of_the_mean_size": 55.6, "mean_absolute_difference_in_changes_between_members_as_percent_of_their_mean_size": 137.6}, "HSE06 against r²SCAN+rVV10": {"on_each_member's_sign": {"agree": 5, "disagree": 0}, "on_each_pair's_order": {"agree": 8, "disagree": 0, "too_close_to_tell": 2}, "mean_difference": 3.48, "mean_absolute_difference_as_percent_of_the_mean_size": 2.1, "mean_absolute_difference_in_changes_between_members_as_percent_of_their_mean_size": 15.8}}}, {"quantity": "the wurtzite phase's gap, in eV", "methods_and_checks": ["DFT, from structures that the learned potential PET-MAD proposed. Each semilocal functional has its own relaxations, and any other method is a single point on those of r²SCAN+rVV10. The gap counts a defect's level. The nearest checks against measurements follow. The HSE06 gap, against AlScN, AlBN, AlYN and ZnMgO films: 12% off on 13 values (mark 10%); the changes are 39% off; 7 of 8 go the right way. This missed our marks."], "members": [{"member": "n = 0 (Al36Sc12N48)", "r²SCAN+rVV10": 3.93, "r²SCAN": 3.97, "PBEsol": 3.43, "LDA": 3.4, "HSE06": 4.81}, {"member": "n = 1 (Al35Sc12BN48)", "r²SCAN+rVV10": 3.79, "r²SCAN": 3.82, "PBEsol": 3.31, "LDA": 3.27, "HSE06": 4.7}, {"member": "n = 2 (Al34Sc12B2N48)", "r²SCAN+rVV10": 3.75, "r²SCAN": 3.78, "PBEsol": 3.25, "LDA": 3.22, "HSE06": 4.62}, {"member": "n = 4 (Al32Sc12B4N48)", "r²SCAN+rVV10": 2.55, "r²SCAN": 2.57, "PBEsol": 2.18, "LDA": 2.15, "HSE06": 3.38}, {"member": "n = 6 (Al30Sc12B6N48)", "r²SCAN+rVV10": 2.43, "r²SCAN": 2.45, "PBEsol": 2.03, "LDA": 1.99, "HSE06": 3.26}], "agreement": {"margin": 0.03, "all methods": {"on_each_member's_sign": {"agree": 5, "disagree": 0}, "on_each_pair's_order": {"agree": 10, "disagree": 0}}, "r²SCAN against r²SCAN+rVV10": {"on_each_member's_sign": {"agree": 5, "disagree": 0}, "on_each_pair's_order": {"agree": 10, "disagree": 0}, "mean_difference": 0.028, "mean_absolute_difference_as_percent_of_the_mean_size": 0.9, "mean_absolute_difference_in_changes_between_members_as_percent_of_their_mean_size": 1.2}, "PBEsol against r²SCAN+rVV10": {"on_each_member's_sign": {"agree": 5, "disagree": 0}, "on_each_pair's_order": {"agree": 10, "disagree": 0}, "mean_difference": -0.45, "mean_absolute_difference_as_percent_of_the_mean_size": 13.7, "mean_absolute_difference_in_changes_between_members_as_percent_of_their_mean_size": 8.5}, "LDA against r²SCAN+rVV10": {"on_each_member's_sign": {"agree": 5, "disagree": 0}, "on_each_pair's_order": {"agree": 10, "disagree": 0}, "mean_difference": -0.484, "mean_absolute_difference_as_percent_of_the_mean_size": 14.7, "mean_absolute_difference_in_changes_between_members_as_percent_of_their_mean_size": 8.3}, "HSE06 against r²SCAN+rVV10": {"on_each_member's_sign": {"agree": 5, "disagree": 0}, "on_each_pair's_order": {"agree": 10, "disagree": 0}, "mean_difference": 0.864, "mean_absolute_difference_as_percent_of_the_mean_size": 26.3, "mean_absolute_difference_in_changes_between_members_as_percent_of_their_mean_size": 5.0}}}, {"quantity": "the barrier to uniform reversal by the layered hexagonal structure, in meV per formula unit", "methods_and_checks": ["DFT, from structures that the learned potential PET-MAD proposed. Each semilocal functional has its own relaxations, and any other method is a single point on those of r²SCAN+rVV10. A barrier is its top over the starting state, so it leaves out the larger climb from any lower structure on the way. Barriers have no measured values. The nearest checks against measurements follow, for r²SCAN+rVV10. The steepest slope of a uniform reversal's energy against its polarisation, in stress-free cells, against alloy films' coercive fields: 4.0 times as large on 9 values (mark 50%). This missed our marks. In clamped AlScN it's 6 times. Films switch by nuclei and moving walls. That slope's relative changes, against those of coercive fields: the changes are 39% off; 12 of 14 go the right way. This met our marks."], "members": [{"member": "n = 0 (Al36Sc12N48)", "r²SCAN+rVV10": 117.4, "r²SCAN": 126.8, "PBEsol": 85.4, "LDA": 79.8, "HSE06": 115.3}, {"member": "n = 1 (Al35Sc12BN48)", "r²SCAN+rVV10": 119.5, "r²SCAN": 128.6, "PBEsol": 88.9, "LDA": 83.5, "HSE06": 118.2}, {"member": "n = 2 (Al34Sc12B2N48)", "r²SCAN+rVV10": 127.7, "r²SCAN": 136.7, "PBEsol": 96.3, "LDA": 90.6, "HSE06": 126.6}, {"member": "n = 4 (Al32Sc12B4N48)", "r²SCAN+rVV10": 165.3, "r²SCAN": 174.3, "PBEsol": 129.4, "LDA": 123.5, "HSE06": 164.1}, {"member": "n = 6 (Al30Sc12B6N48)", "r²SCAN+rVV10": 179.9, "r²SCAN": 187.3, "PBEsol": 151.4, "LDA": 148.5, "HSE06": 182.8}], "agreement": {"margin": 2.0, "all methods": {"on_each_member's_sign": {"agree": 5, "disagree": 0}, "on_each_pair's_order": {"agree": 9, "disagree": 0, "too_close_to_tell": 1}}, "r²SCAN against r²SCAN+rVV10": {"on_each_member's_sign": {"agree": 5, "disagree": 0}, "on_each_pair's_order": {"agree": 9, "disagree": 0, "too_close_to_tell": 1}, "mean_difference": 8.78, "mean_absolute_difference_as_percent_of_the_mean_size": 6.2, "mean_absolute_difference_in_changes_between_members_as_percent_of_their_mean_size": 2.4}, "PBEsol against r²SCAN+rVV10": {"on_each_member's_sign": {"agree": 5, "disagree": 0}, "on_each_pair's_order": {"agree": 10, "disagree": 0}, "mean_difference": -31.7, "mean_absolute_difference_as_percent_of_the_mean_size": 22.3, "mean_absolute_difference_in_changes_between_members_as_percent_of_their_mean_size": 9.5}, "LDA against r²SCAN+rVV10": {"on_each_member's_sign": {"agree": 5, "disagree": 0}, "on_each_pair's_order": {"agree": 10, "disagree": 0}, "mean_difference": -36.8, "mean_absolute_difference_as_percent_of_the_mean_size": 25.9, "mean_absolute_difference_in_changes_between_members_as_percent_of_their_mean_size": 13.1}, "HSE06 against r²SCAN+rVV10": {"on_each_member's_sign": {"agree": 5, "disagree": 0}, "on_each_pair's_order": {"agree": 10, "disagree": 0}, "mean_difference": -0.56, "mean_absolute_difference_as_percent_of_the_mean_size": 1.2, "mean_absolute_difference_in_changes_between_members_as_percent_of_their_mean_size": 6.0}}}, {"quantity": "the barrier on the lowest free path found, in meV per formula unit", "methods_and_checks": ["DFT, from structures that the learned potential PET-MAD proposed. Each semilocal functional has its own relaxations, and any other method is a single point on those of r²SCAN+rVV10. A barrier is its top over the starting state, so it leaves out the larger climb from any lower structure on the way. On a free path the rows of atoms needn't reverse in step, so its barrier depends on the cell's size. The main method is r²SCAN+rVV10. The other methods have only the saddle that is highest in the main one. Barriers have no measured values. The nearest checks against measurements follow, for r²SCAN+rVV10. The steepest slope of a uniform reversal's energy against its polarisation, in stress-free cells, against alloy films' coercive fields: 4.0 times as large on 9 values (mark 50%). This missed our marks. In clamped AlScN it's 6 times. Films switch by nuclei and moving walls. That slope's relative changes, against those of coercive fields: the changes are 39% off; 12 of 14 go the right way. This met our marks."], "members": [{"member": "n = 0 (Al36Sc12N48)", "r²SCAN+rVV10": 75.2, "r²SCAN": 73.2, "PBEsol": 71.4, "LDA": 73.4, "HSE06": 72.3}, {"member": "n = 1 (Al35Sc12BN48)", "r²SCAN+rVV10": 68.4, "r²SCAN": 66.6, "PBEsol": 64.2, "LDA": 65.7, "HSE06": 65.4}, {"member": "n = 2 (Al34Sc12B2N48)", "r²SCAN+rVV10": 63.1, "r²SCAN": 59.7, "PBEsol": 62.5, "LDA": 65.0, "HSE06": 59.1}, {"member": "n = 4 (Al32Sc12B4N48)", "r²SCAN+rVV10": 48.8, "r²SCAN": 50.1, "PBEsol": 42.3, "LDA": 40.3, "HSE06": 47.5}, {"member": "n = 6 (Al30Sc12B6N48)", "note": "Its own record lists a doubt. In LDA no saddle was found near the free path's top, so it has no value there.", "r²SCAN+rVV10": 44.5, "r²SCAN": 44.6, "PBEsol": 38.4, "HSE06": 42.9}], "agreement": {"margin": 2.0, "all methods": {"on_each_member's_sign": {"agree": 5, "disagree": 0}, "on_each_pair's_order": {"agree": 9, "disagree": 0, "too_close_to_tell": 1}}, "r²SCAN against r²SCAN+rVV10": {"on_each_member's_sign": {"agree": 5, "disagree": 0}, "on_each_pair's_order": {"agree": 10, "disagree": 0}, "mean_difference": -1.16, "mean_absolute_difference_as_percent_of_the_mean_size": 2.9, "mean_absolute_difference_in_changes_between_members_as_percent_of_their_mean_size": 14.2}, "PBEsol against r²SCAN+rVV10": {"on_each_member's_sign": {"agree": 5, "disagree": 0}, "on_each_pair's_order": {"agree": 9, "disagree": 0, "too_close_to_tell": 1}, "mean_difference": -4.24, "mean_absolute_difference_as_percent_of_the_mean_size": 7.1, "mean_absolute_difference_in_changes_between_members_as_percent_of_their_mean_size": 17.4}, "HSE06 against r²SCAN+rVV10": {"on_each_member's_sign": {"agree": 5, "disagree": 0}, "on_each_pair's_order": {"agree": 10, "disagree": 0}, "mean_difference": -2.56, "mean_absolute_difference_as_percent_of_the_mean_size": 4.3, "mean_absolute_difference_in_changes_between_members_as_percent_of_their_mean_size": 8.4}, "LDA against r²SCAN+rVV10": {"on_each_member's_sign": {"agree": 4, "disagree": 0}, "on_each_pair's_order": {"agree": 5, "disagree": 0, "too_close_to_tell": 1}, "mean_difference": -2.78, "mean_absolute_difference_as_percent_of_the_mean_size": 5.8, "mean_absolute_difference_in_changes_between_members_as_percent_of_their_mean_size": 38.0}}}, {"quantity": "the polarisation that reverses by the layered hexagonal structure, in μC/cm²", "methods_and_checks": ["DFT, from structures that the learned potential PET-MAD proposed. Each semilocal functional has its own relaxations, and any other method is a single point on those of r²SCAN+rVV10. The nearest checks against measurements follow, for r²SCAN+rVV10. The polarisation, against the remanent one of AlScN, AlBN, AlYN, AlGdN, GaScN and ZnMgO films: 7% off on 15 values (mark 10%); the changes are 37% off; 6 of 6 go the right way. This met our marks."], "members": [{"member": "n = 0 (Al36Sc12N48)", "r²SCAN+rVV10": 116.9, "r²SCAN": 117.3, "PBEsol": 115.6, "LDA": 116.6}, {"member": "n = 1 (Al35Sc12BN48)", "r²SCAN+rVV10": 116.5, "r²SCAN": 117.0, "PBEsol": 115.1, "LDA": 116.1}, {"member": "n = 2 (Al34Sc12B2N48)", "r²SCAN+rVV10": 117.2, "r²SCAN": 117.5, "PBEsol": 115.8, "LDA": 116.8}, {"member": "n = 4 (Al32Sc12B4N48)", "r²SCAN+rVV10": 122.4, "r²SCAN": 122.6, "PBEsol": 121.2, "LDA": 122.4}, {"member": "n = 6 (Al30Sc12B6N48)", "r²SCAN+rVV10": 114.6, "r²SCAN": 115.3, "PBEsol": 112.7, "LDA": 113.3}], "agreement": {"margin": 0.3, "all methods": {"on_each_member's_sign": {"agree": 5, "disagree": 0}, "on_each_pair's_order": {"agree": 8, "disagree": 0, "too_close_to_tell": 2}}, "r²SCAN against r²SCAN+rVV10": {"on_each_member's_sign": {"agree": 5, "disagree": 0}, "on_each_pair's_order": {"agree": 8, "disagree": 0, "too_close_to_tell": 2}, "mean_difference": 0.42, "mean_absolute_difference_as_percent_of_the_mean_size": 0.4, "mean_absolute_difference_in_changes_between_members_as_percent_of_their_mean_size": 7.4}, "PBEsol against r²SCAN+rVV10": {"on_each_member's_sign": {"agree": 5, "disagree": 0}, "on_each_pair's_order": {"agree": 9, "disagree": 0, "too_close_to_tell": 1}, "mean_difference": -1.44, "mean_absolute_difference_as_percent_of_the_mean_size": 1.2, "mean_absolute_difference_in_changes_between_members_as_percent_of_their_mean_size": 9.2}, "LDA against r²SCAN+rVV10": {"on_each_member's_sign": {"agree": 5, "disagree": 0}, "on_each_pair's_order": {"agree": 9, "disagree": 0, "too_close_to_tell": 1}, "mean_difference": -0.48, "mean_absolute_difference_as_percent_of_the_mean_size": 0.4, "mean_absolute_difference_in_changes_between_members_as_percent_of_their_mean_size": 16.6}}}]}